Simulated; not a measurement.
{"formula": "CuGa2AsSe2", "space_group": "I-4m2", "property": "point defect", "of": {"defect": "As vacancy"}, "method": {"name": "HSE06 supercell at one k-point, with the atoms held where r²SCAN left them after a search in PBEsol, and corrected for its size", "program": "VASP 6.6.1, with our DFT code for the band gap and the permittivities, and pydefect 0.10.1 for the correction", "known_error": "Seven anion vacancies' levels were 0.5 eV from measured ones on average."}, "notes": ["Charges from +3 to −3 were calculated, in a supercell of 54 atoms whose images lie 11.9 Å apart. There, at one mean-value k-point, away from Γ, VASP relaxed 18 defect structures with PBEsol, and then, with r²SCAN, the best at each charge that the defect held. A relaxation stops, often at its first step in the second functional, once it is predicted to gain under 4 meV more in the first or 8 meV in the second, and that gain is counted. One that runs out of steps may have up to 50 meV left. The size correction (after Kumagai and Oba) uses a static permittivity of 11.2 to 12.2 by axis, from our DFT code's perturbation theory with r²SCAN. That functional gives this crystal a direct gap of only 0.19 eV, so the permittivity is a rough one, from a coarse k-mesh that avoids the points of high symmetry.", "The remaining notes are on the crystal's structure and ground state.", "r²SCAN puts Cu's and Ag's filled d levels too high, so such a compound's gap is typically 0.6 to 1.1 eV too narrow, and can close."], "caution": "Some of these results are doubtful; see the notes after them.", "values": {"host_band_gap_eV": 0.89, "further_charges_may_be_stable": true}, "structure": {"cell": {"a": 3.963, "c": 16.921}, "sites": [["Cu", "2a", 0, 0, 0], ["Ga", "4e", 0, 0, 0.3337], ["As", "2c", 0, 0.5, 0.25], ["Se", "4f", 0, 0.5, 0.5803]], "relaxed_in": "r²SCAN", "starting_structure": "a calculated one, made by putting other elements into a structure from the Materials Project or the Crystallography Open Database and relaxing it with the learned potential PET-OMat"}, "ground_state": {"method": "r²SCAN", "program": "our DFT code", "energy_above_hull_meV_per_atom": 12, "magnetic_order": "none"}, "notes_on_the_results": {"notes": ["VASP then ran HSE06 on three of the defect's structures and on the perfect cell, with the atoms held. Those are the states that were stable in r²SCAN or might become so, and the hybrid hasn't tested any other charge. The valence-band top is the perfect cell's highest level, moved by r²SCAN's step from its k-point to the true top, and the gap of 0.9 eV is HSE06's by our DFT code.", "As the Fermi level rises through the gap, the defect's charge goes from +1 to −1. (+1/−1) lies 0.43 eV above the valence-band top and 0.46 eV below the conduction-band bottom. It takes more than one electron at once (negative U), and there the charge 0 lies 0.38 eV higher by a hydrogen-like estimate.", "Counting from the valence-band top, the study from r²SCAN's energies, in the same gap, has (0/−1) shallow, about 0.051 eV from the valence-band top by a hydrogen-like model. Not all of that study's levels are settled.", "At a charge of +1, its 4 nearest Ga (at first 2.44 Å away) move by up to 0.5 Å outwards and 0.4 Å inwards. At a charge of −1, its 4 nearest Ga (at first 2.44 Å away) move about 0.4 Å inwards.", "In HSE06 some of the charge is in a band at a charge of 0, so that state is left out.", "The study in r²SCAN has these doubts, which the hybrid hasn't tested. With the Fermi level at the valence-band top, Se on As's site and a distant vacancy of Se together cost 0.8 eV less, so there this vacancy may turn into such a pair.", "A charge of 0 came out stable in r²SCAN, and here its energy is only an estimate, so the level that skips it may be false."]}, "run_times": {"this_property": ["Our DFT code, r²SCAN single point (6 atoms, 64 k-points): 6 s on 4 vCPUs (AMD EPYC).", "Our DFT code, HSE06 single point with band energies, 2 runs (6 atoms, 147 k-points): 45 s (bands at 1 k-point) and 72 s (bands at 3 k-points) on 16 vCPUs (AMD EPYC).", "Our DFT code, HSE06 single point (6 atoms, 147 k-points): 40 s on 16 vCPUs (AMD EPYC).", "Our DFT code, r²SCAN single point with band energies (6 atoms, 144 k-points, bands at 4 k-points): 8 s on 4 vCPUs (AMD EPYC).", "Our DFT code, r²SCAN DFPT permittivity and Born charges with their ground state (6 atoms, 64 k-points): 4.4 min on 4 vCPUs (AMD EPYC).", "Our DFT code, r²SCAN DFPT Γ-point phonons with their ground state (6 atoms, 64 k-points): 14 min on 4 vCPUs (AMD EPYC).", "pydefect, finite-size charge corrections, 21 runs: 2 to 3 s each on 4 vCPUs, summing to 47 s.", "Its runs, timed or not, include those on the perfect crystal, and the semilocal search for the defect's structures."]}}